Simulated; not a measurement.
{"formula": "NaBH4", "space_group": "P4_2/nmc", "property": "orbital make-up of the electronic states", "method": {"name": "r²SCAN, with Löwdin's projections of the states", "program": "our DFT code", "known_error": "In our tests on 61 crystals, our DFT code and VASP agreed within 0.05 eV on a centre and 1 point on a share nine times in ten, but another choice of orbitals often changes a share by 10 to 60% of itself, and typically moves a centre by 0.1 eV, or by 0.3 for an early metal's d and 0.7 for a metal's p."}, "notes": ["Our DFT code projects the states on free atoms' orbitals, made orthogonal by Löwdin's method, and our own script averages over energy, so counts and shares are approximate.", "A shell's centre is the mean energy of the middle 80% of its filled states, over all its element's atoms, and its marks are the means around their 10% and 90% points. Its count includes its share of the bonds, so a formally empty shell has one too.", "Energies are from the valence-band top, and states are counted down to −12 eV, or −17 for B 2p. A shell may have gaps between its marks, so its centre is a mean and needn't be a level. Weight in a distant band can pull a mark far out, and the centre too.", "The shares of the highest filled and the lowest empty state are means over any states that are degenerate with them. Those within 0.3 eV can differ, since a flatter band nearby can outweigh that state.", "The remaining notes are on the crystal's structure and ground state.", "The gap in r²SCAN is typically 20 to 30% too narrow, by our tests."], "caution": "Some of these results are doubtful; see the notes after them.", "values": {"filled_shells": {"B 2p": {"electrons_per_atom": 2.9, "centre_eV": -1.14, "lower_mark_eV": -2.1, "upper_mark_eV": -0.3}, "H 1s": {"electrons_per_atom": 1.0, "centre_eV": -2.38, "lower_mark_eV": -6.6, "upper_mark_eV": -0.4}}, "shares_within_0.3_eV_of_the_valence_band_top_percent": {"B 2p": 52, "H 1s": 48}, "shares_within_0.3_eV_of_the_conduction_band_bottom_percent": {"B 2p": 32, "H 1s": 28, "the rest": 40}, "shares_of_the_highest_filled_state_percent": {"B 2p": 52, "H 1s": 48}, "shares_of_the_lowest_empty_state_percent": {"B 2p": 28, "H 1s": 27, "the rest": 45}}, "structure": {"origin_choice": 2, "cell": {"a": 4.294, "c": 5.803}, "sites": [["Na", "2a", 0.75, 0.25, 0.75], ["B", "2b", 0.75, 0.25, 0.25], ["H", "8g", 0.25, 0.5175, 0.6295]], "relaxed_in": "r²SCAN", "starting_structure": "a calculated one from the Materials Project"}, "ground_state": {"method": "r²SCAN", "program": "our DFT code", "energy_above_hull_meV_per_atom": 0, "magnetic_order": "none"}, "notes_on_the_results": {"notes": ["The rest of the states lies in shells that aren't named, such as most elements' outer s, or in no orbital, as between the atoms. At the conduction-band bottom it is so large that the named shells are a poor description. Most metals' empty p shells aren't projected on, so their neighbours' counts and shares take in part of that weight.", "The remaining notes are on the crystal's structure and ground state.", "The crystal's relaxation began in space group P-42_1c with 12 atoms in the primitive cell, and ended within 0.03 Å of the higher symmetry of space group P4_2/nmc."]}, "run_times": {"this_property": ["Our DFT code, r²SCAN single point with density of states (12 atoms, 180 k-points, 1,690-point k-mesh for the density of states): 7 s on 16 vCPUs (AMD EPYC)."]}}